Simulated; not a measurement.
{"formula": "Bi2FeInO6", "space_group": "R3", "property": "spontaneous polarisation and its reversal", "method": {"name": "r²SCAN+U (U = 2.5 eV on Fe), by the Berry phase along a path from a relaxed non-polar structure, at 0 K", "program": "The DFT code, with our own scripts for that structure, the path, the branch and the barrier", "known_error": "In our tests on 22 ferroelectric phases, the polarisation at 0 K was typically 28% from the one measured at finite temperature and usually too high, by half or more in all five with barriers under 5 meV per atom. At worst it was 6.6 times the measured one in SrBi₂Ta₂O₉ and 3.5 times in Sn₂P₂S₆, or 1.9 and 2.3 times other published values, which we took up only after seeing those misses. No measurement tests the barrier or the field."}, "notes": ["The polarisation is the change from the reference, a non-polar structure halfway to the reversed crystal, on the one branch that the Berry phase follows over 10 points of a path from there to the crystal, which are interpolated and not relaxed. It is the charge that this route carries, and one that moves other atoms, or turns whole molecules, can give another size or the opposite sign.", "The reference was relaxed with its symmetry held, and is given with its own axes, origin and order of sites.", "The shifts of the crystal's sites run from the reference to the crystal, and are measured from the mean of the O atoms.", "The ideal field comes from the path's steepest slope of the energy against the polarisation, with the whole crystal turning over at once. Real crystals switch at far lower fields, by moving the walls between domains, if they don't break down first.", "Of three far references that were found, DFT was given only the two that a learned potential, PET-OMat, chose after relaxing each itself. No value here is the potential's.", "References were sought only in the cell of the crystal's magnetic order. An antipolar order that needs a larger cell wasn't tried, and could lie far lower, even below the crystal.", "Where a cation has a lone pair, as Pb, Bi and Sn can, r²SCAN can greatly overstate the polar distortion, as it did in PbTiO₃ and Sn₂P₂S₆.", "The values leave out spin–orbit coupling.", "The remaining notes are on the crystal's structure and ground state.", "In our tests on oxides, the gap in r²SCAN with a U missed measured ones by 0.5 eV on average, and was about as often too wide as too narrow.", "r²SCAN+U can choose the wrong magnetic order, or give one to a crystal that really has none."], "caution": "Some of these results are doubtful; see the notes after them.", "structure": {"cell": {"a": 5.732, "c": 14.276}, "sites": [["Bi", "3a", 0, 0, 0], ["Bi", "3a", 0, 0, 0.4986], ["Fe", "3a", 0, 0, 0.2174], ["In", "3a", 0, 0, 0.7186], ["O", "9b", 0.0976, 0.3484, 0.2776], ["O", "9b", 0.0997, 0.7285, 0.7812]], "relaxed_in": "r²SCAN+U (U = 2.5 eV on Fe)", "starting_structure": "a calculated one from the Alexandria database"}, "values": {"spontaneous_polarisation_μC_per_cm2": 105, "switching_barrier_upper_bound_meV_per_atom": 115, "polar_well_depth_upper_bound_meV_per_atom": 19.1, "ideal_switching_field_upper_bound_MV_per_cm": 46.1, "its_components_along_the_axes_μC_per_cm2": {"c": 105}, "quanta_between_branches_μC_per_cm2": {"c": 169}, "shifts_along_the_polarisation_Å": {"Bi1": 0.32, "Bi2": 1.2, "Fe": 0.3, "In": 0.32, "O1": -0.18, "O2": 0.18}, "reference_band_gap_eV": 2.45, "reference_energy_above_the_crystal_meV_per_atom": 19.1, "reference_structure": {"space_group": "R-3", "cell": {"a": 5.823, "c": 13.798}, "sites": [["Bi", "6c", 0, 0, 0.2184], ["Fe", "3a", 0, 0, 0], ["In", "3b", 0, 0, 0.5], ["O", "18f", 0.0388, 0.4337, 0.7608]]}}, "ground_state": {"method": "r²SCAN+U", "program": "dft", "energy_above_hull_meV_per_atom": 38, "magnetic_order": "antiferromagnetic"}, "notes_on_the_results": {"notes": ["The path has a hump, 43% of the way from the crystal to the reference. It may be far smaller or absent on a better path, and another route could be easier. Without the hump, the barrier would be the reference's own height.", "The path has a gap at every point that was calculated.", "The search went on to far references, which take a large shear, or a shift of over 1.2 Å for some atom or 0.56 Å as a root mean square. Their paths' values are printed only for comparison, since a real crystal may well not switch by so long a route.", "A far one, in space group C2/m, lies 317 meV per atom above the crystal. Its unrelaxed path's barrier is 705 meV per atom, and it carries 63.5 μC/cm²."]}, "run_times": {"this_property": ["r²SCAN+U relaxation, 5 runs (20 atoms, spin-polarised): from 16 s (80 k-points, 2 steps) to 64 s (36 k-points, 21 steps) on 16 vCPUs, summing to 3.1 min.", "r²SCAN+U single point, 3 runs (20 atoms, spin-polarised): from 13 s to 50 s (both of those: 150 k-points) on 16 vCPUs, summing to 95 s.", "r²SCAN+U single point with band energies, 6 runs (20 atoms, spin-polarised): from 24 s (150 k-points, bands at 15 k-points) to 85 s (144 k-points, bands at 90 k-points) on 16 vCPUs, summing to 5.0 min.", "r²SCAN+U single point with Berry-phase polarisation, 32 runs (20 atoms, spin-polarised): from 13 s (75 k-points) to 69 s (100 k-points) on 16 vCPUs, summing to 18 min.", "The learned potential PET-OMat, screening of polarisation-switching paths (20 atoms, 3 paths): 28 s on 4 vCPUs (AMD EPYC).", "Together these used 7.5 vCPU-hours."]}}